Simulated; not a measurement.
{"formula": "BiIn2GaS6", "space_group": "P2_1/m", "property": "self-trapping of a carrier as a small polaron", "of": {"carrier": "hole"}, "method": {"name": "r²SCAN+rVV10 supercell at one k-point, searched from several distortions in PBEsol, with the carrier's self-interaction avoided by taking its energy from an orbital of the distorted, neutral cell and its forces from a run with a twentieth of it, and corrected for the cell's size", "program": "VASP 6.6.1, with our DFT code for the permittivities, and pydefect 0.10.1 for the correction", "known_error": "In 34 cases in oxides and halides, of which only three were free holes, it agreed with measurement on whether a carrier traps itself."}, "notes": ["Only a few of the crystal's bonds and sites were distorted, so a trap elsewhere isn't ruled out.", "The values leave out spin–orbit coupling.", "The remaining notes are on the crystal's structure and ground state.", "Without spin–orbit coupling, the gap in r²SCAN+rVV10 of a compound of Pb, Bi or Po can be far wider than the real one, as it is in PbTe and Bi₂Te₃.", "With spin–orbit coupling a gap in r²SCAN+rVV10 is usually too narrow, so it needn't be nearer the real one than the gap without."], "caution": "Some of these results are doubtful; see the notes after them.", "values": {"trapping_energy_eV": 0.0}, "structure": {"cell": {"a": 11.186, "b": 3.8, "c": 12.283, "beta": 116.81}, "sites": [["Bi", "2e", 0.0936, 0.25, 0.388], ["In", "2e", 0.2401, 0.25, 0.7764], ["In", "2e", 0.4498, 0.25, 0.3563], ["Ga", "2e", 0.6666, 0.25, 0.9058], ["S", "2e", 0.0109, 0.25, 0.7803], ["S", "2e", 0.2381, 0.25, 0.1309], ["S", "2e", 0.4584, 0.25, 0.7336], ["S", "2e", 0.6418, 0.25, 0.0769], ["S", "2e", 0.656, 0.25, 0.5688], ["S", "2e", 0.8593, 0.25, 0.396]], "relaxed_in": "r²SCAN+rVV10", "starting_structure": "a calculated one from the Materials Project"}, "ground_state": {"method": "r²SCAN+rVV10", "program": "our DFT code", "energy_above_hull_meV_per_atom": 0, "magnetic_order": "none"}, "notes_on_the_results": {"notes": ["The supercell has 60 atoms, and its images lie 11.2 Å apart. In that cell, at one mean-value k-point, away from Γ, VASP relaxed six starting distortions with PBEsol, and then with r²SCAN+rVV10 the two lowest that stayed localised and the likeliest that didn't. In r²SCAN+rVV10, at that k-point, the undistorted cell's highest filled orbital is 85% on S and 10% on Bi, counting only what lies within spheres about the atoms.", "No self-trapped hole was found. Held on a pair of S that were 3.58 Å apart, it costs 0.04 eV more than a free hole at the valence-band top, and is on the verge of spreading out. So the trapping energy is given as 0, though that cost is within this method's error. A large polaron, wider than the cell, isn't ruled out.", "A starting distortion around a single atom was calculated for S and Bi, and for no other element. A lower state may have been missed, since the starting structures covered three of the six sites of S."]}, "run_times": {"this_property": ["Our DFT code, r²SCAN single point, 2 runs (20 atoms): 8 s (24 k-points) and 22 s (84 k-points) on 4 vCPUs (AMD EPYC 9R45).", "Our DFT code, r²SCAN single point with band energies, 4 runs (20 atoms, 24 k-points): from 17 s (bands at 45 k-points) to 27 s (bands at 57 k-points) on 4 vCPUs, summing to 85 s.", "Our DFT code, r²SCAN DFPT Γ-point phonons, permittivity and Born charges with their ground state (20 atoms, 40 k-points, further k-points of its own for the field's response): 2.2 min on 16 vCPUs (Intel Xeon).", "pydefect, finite-size charge corrections, 6 runs: 3 to 7 s each on 4 vCPUs, summing to 24 s."]}}